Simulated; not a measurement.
{"formula": "AcRuO4Cl", "space_group": "C2/m", "property": "orbital make-up of the electronic states", "method": {"name": "r²SCAN, with Löwdin's projections of the states", "program": "our DFT code", "known_error": "In our tests on 61 crystals, our DFT code and VASP agreed within 0.05 eV on a centre and 1 point on a share nine times in ten, but another choice of orbitals often changes a share by 10 to 60% of itself, and typically moves a centre by 0.1 eV, or by 0.3 for an early metal's d and 0.7 for a metal's p."}, "notes": ["Our DFT code projects the states on free atoms' orbitals, made orthogonal by Löwdin's method, and our own script averages over energy, so counts and shares are approximate.", "A shell's centre is the mean energy of the middle 80% of its filled states, over all its element's atoms, and its marks are the means around their 10% and 90% points. Its count includes its share of the bonds, so a formally empty shell has one too.", "What a shell has below the lowest energy that is counted, as in the 2s bands of N, O and F, is left out, so its count can be short.", "Energies are from the valence-band top, and states are counted down to −12 eV. A shell may have gaps between its marks, so its centre is a mean and needn't be a level. Weight in a distant band can pull a mark far out, and the centre too.", "The shares of the highest filled and the lowest empty state are means over any states that are degenerate with them. Those within 0.3 eV can differ, since a flatter band nearby can outweigh that state.", "The rest of the states lies in shells that aren't named, such as most elements' outer s, or in no orbital, as between the atoms. Most metals' empty p shells aren't projected on, so their neighbours' counts and shares take in part of that weight.", "The d shell of Ac is wide enough to take in part of the neighbours' states, so its weight in the filled states can be too high.", "The f shell of Ac is empty in the free atom, so its count is mixed in from other states, and its weight in the filled states depends much on the projection.", "The values leave out spin–orbit coupling.", "The remaining notes are on the crystal's structure and ground state.", "The magnetic orders were compared without spin–orbit coupling, which is strong on Ru, and can change which is lowest.", "r²SCAN can choose the wrong magnetic order, or give one to a crystal that really has none."], "caution": "The crystal's structure or ground state is in some doubt; see the notes after the results.", "structure": {"cell": {"a": 10.782, "b": 7.66, "c": 7.194, "beta": 103.85}, "sites": [["Ac", "4i", 0.2227, 0, 0.125], ["Ru", "4i", 0.3659, 0, 0.7302], ["Cl", "4i", 0.022, 0, 0.7629], ["O", "4i", 0.2835, 0, 0.4913], ["O", "4i", 0.4696, 0, 0.2383], ["O", "8j", 0.1857, 0.3276, 0.1349]], "relaxed_in": "r²SCAN", "starting_structure": "a calculated one from the Alexandria database"}, "values": {"filled_shells": {"Ac 6d": {"electrons_per_atom": 1.0, "centre_eV": -3.8, "lower_mark_eV": -6.5, "upper_mark_eV": -1.5}, "Ac 5f": {"electrons_per_atom": 0.4, "centre_eV": -3.13, "lower_mark_eV": -6.0, "upper_mark_eV": -1.2}, "Ru 4d": {"electrons_per_atom": 5.4, "centre_eV": -5.7, "lower_mark_eV": -6.8, "upper_mark_eV": -0.9}, "Cl 3p": {"electrons_per_atom": 5.4, "centre_eV": -1.85, "lower_mark_eV": -2.7, "upper_mark_eV": -1.4}, "O 2p": {"electrons_per_atom": 4.6, "centre_eV": -3.85, "lower_mark_eV": -6.5, "upper_mark_eV": -1.7}}, "shares_within_0.3_eV_of_the_valence_band_top_percent": {"O 2p": 55, "Ru 4d": 37, "Ac 6d": 3, "Cl 3p": 2, "Ac 5f": 1, "the rest": 2}, "shares_within_0.3_eV_of_the_conduction_band_bottom_percent": {"Ru 4d": 50, "O 2p": 41, "Ac 6d": 4, "Ac 5f": 1, "Cl 3p": 1, "the rest": 3}, "shares_of_the_highest_filled_state_percent": {"O 2p": 58, "Ru 4d": 37, "Cl 3p": 2, "Ac 6d": 1, "Ac 5f": 1, "the rest": 1}, "shares_of_the_lowest_empty_state_percent": {"Ru 4d": 52, "O 2p": 38, "Ac 6d": 4, "Ac 5f": 2, "Cl 3p": 1, "the rest": 4}}, "ground_state": {"method": "r²SCAN", "program": "our DFT code", "energy_above_hull_meV_per_atom": 49, "magnetic_order": "antiferromagnetic"}, "notes_on_the_results": {"notes": ["The remaining notes are on the crystal's structure and ground state.", "Without a U, the gap in r²SCAN of a compound with moments on an open d shell can be several times too narrow."]}, "run_times": {"this_property": ["Our DFT code, r²SCAN single point with density of states (28 atoms, 48 k-points, 384-point k-mesh for the density of states, spin-polarised): 77 s on 16 vCPUs (AMD EPYC)."]}}